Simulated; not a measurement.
{"formula": "EuAg", "space_group": "Pnma", "property": "relaxed structure and formation energy", "method": {"name": "r²SCAN", "program": "dft", "known_error": "On alloys and other crystals with few anions or none in our tests, it missed measured formation enthalpies by 0.05 eV per atom and volumes by 1.5% on average. Its competing phases and elements may have used one too. Put on one zero, their energies agreed within 0.13 meV per atom in nine of ten, but about one magnetic run in fifty ended in another state."}, "notes": ["The hull is built from a list of measured and predicted phases of these elements, in the same method. Most of those were relaxed by a learned potential and then loosely by DFT, which in a few left the potential's cell as it was.", "In our tests the cohesive energies of 22 transition metals missed by 0.4 eV per atom on average, and a compound carries its elements' errors in proportion.", "The states at the Fermi level are averaged over about 0.1 eV.", "The formation energy is relative to distorted bcc Eu (antiferromagnetic in r²SCAN) and fcc Ag.", "r²SCAN puts Eu's filled 4f levels too high, which narrows the gap of a compound of divalent Eu or closes it, and its volume can be 5% too small.", "r²SCAN can choose the wrong magnetic order in a metal."], "structure": {"cell": {"a": 7.97, "b": 4.714, "c": 6.145}, "sites": [["Eu", "4c", 0.1792, 0.25, 0.1317], ["Ag", "4c", 0.0359, 0.25, 0.6267]], "relaxed_in": "r²SCAN", "before_relaxation": {"source": "a measured one from the Crystallography Open Database", "space_group": "Pnma", "cell": {"a": 8.037, "b": 4.764, "c": 6.258}, "sites": [["Eu", "4c", 0.179, 0.25, 0.135], ["Ag", "4c", 0.056, 0.25, 0.62]]}}, "values": {"formation_energy_eV_per_atom": -0.296, "energy_above_hull_meV_per_atom": 0, "cohesive_energy_eV_per_atom": 2.82, "band_gap_eV": 0.0, "states_at_fermi_level_per_eV_per_atom": 0.71, "unenhanced_sommerfeld_coefficient_mJ_per_K2_per_mol_of_atoms": 1.67, "density_g_per_cm3": 7.48, "volume_Å3_per_atom": 28.86, "magnetic_order": "ferromagnetic", "kind_of_order_is_decided_in_this_method": true, "net_moment_μB_per_formula_unit": 7.37, "dimensions_of_bonding": 3, "is_polar": false, "nearest_neighbours_Å": {"Ag–Ag": 2.88, "Eu–Ag": 3.25}, "neighbours": {"Eu": "7 Ag at 3.25 to 3.31 Å and 6 Eu (4 at 4.03 and 2 at 4.04 Å)", "Ag": "2 Ag at 2.88 Å (110° apart) and 7 Eu at 3.25 to 3.31 Å"}, "lowest_mixture_of_other_formulas": [{"formula": "Eu3Ag2", "space_group": "P4/mbm", "share_of_atoms": 0.625, "formation_energy_eV_per_atom": -0.253, "structure_is_from": "the Materials Project"}, {"formula": "EuAg2", "space_group": "Imma", "share_of_atoms": 0.375, "formation_energy_eV_per_atom": -0.3, "structure_is_from": "the Materials Project"}], "energy_above_that_mixture_meV_per_atom": -25}, "measured": ["Measured at an unlisted temperature: a = 8.037 Å, b = 4.764 Å and c = 6.258 Å (Buschow et al., Journal of the Less Common Metals, 1980; COD 1509312). The relaxed volume is 3.6% smaller. In the measured cell, the relaxed fractional coordinates put every atom within 0.17 Å of its measured place.", "Measured: volume 29.95 Å³/atom (diffraction)."], "notes_on_the_results": {"notes": ["DFT reaches this structure both by itself and after a learned potential has taken the relaxation's first steps. No distortion of lower symmetry was looked for, except any that an order of spins or orbitals brings, so the crystal may be unstable against one.", "Another structure of this formula, one built by analogy with a form of CaAg, in space group Cmcm, lies 1 meV per atom above the crystal, which counts as a tie, and has nearly the same volume.", "The relaxed crystal is itself among the listed phases, one from the Materials Project, and the Materials Project or the COD lists a sample in its space group."]}, "run_times": {"relaxation_and_ground_state": ["r²SCAN single point, 10 runs (8 atoms, spin-polarised): from 14 s (54 k-points) to 41 s (240 k-points, light settings) on 4 vCPUs (AMD EPYC), summing to 5.2 min.", "r²SCAN single point, 13 runs (spin-polarised): from 13 s (8 atoms, 200 k-points, light settings) to 58 s (16 atoms, 192 k-points) on 16 vCPUs (AMD EPYC), summing to 6.5 min.", "r²SCAN relaxation, 3 runs (spin-polarised): from 12 s (8 atoms, 72 k-points, 4 steps) to 47 s (16 atoms, 105 k-points, 4 steps) on 16 vCPUs (AMD EPYC), summing to 84 s.", "r²SCAN single point with band energies (8 atoms, 384 k-points, bands at 190 k-points, spin-polarised): 25 s on 16 vCPUs (AMD EPYC).", "Together these used 2.6 vCPU-hours."]}}